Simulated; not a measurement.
{"formula": "C12H16O2", "space_group": "P2_1/c", "property": "Bader charges", "method": {"name": "r²SCAN+rVV10, with Bader's analysis of the density", "program": "our DFT code", "known_error": "In our tests on over 100 crystals, our DFT code's and VASP's mean charges of an element differed by 0.01 e in the median, and by about 0.3 e at most, in perchlorates, where our DFT code's match a calculation with all the electrons."}, "notes": ["Sites are numbered by element in the order of the structure's list, and are given only where an element's atoms differ by 0.05 e or more.", "A Bader charge is not an oxidation state: in a salt it's usually smaller, and in an alloy it also counts how the atoms share the space.", "Our own script averages the atoms' charges, and gives any maximum of the density on a bond between two like atoms of a non-metal or metalloid to those atoms.", "The remaining notes are on the crystal's structure and ground state.", "In a crystal of molecules, the gap in r²SCAN+rVV10 was typically 35 to 45% narrower than by G₀W₀ in our tests."], "values": {"mean_charges_e": {"C": 0.16, "H": 0.03, "O": -1.22}, "charges_of_unlike_sites_e": {"C1": 1.03, "C2": 0.0, "C3": -0.01, "C4": -0.05, "C5": -0.01, "C6": 0.0}, "mean_basin_volumes_Å3": {"C": 7.9, "H": 6.2, "O": 17.5}}, "structure": {"cell": {"a": 6.97, "b": 6.235, "c": 11.767, "beta": 115.76}, "sites": [["C", "4e", 0.0038, 0.0715, 0.317], ["C", "4e", 0.0879, 0.0951, 0.4587], ["C", "4e", 0.1122, 0.6355, 0.0183], ["C", "4e", 0.2366, 0.5692, 0.2439], ["C", "4e", 0.2757, 0.2462, 0.5134], ["C", "4e", 0.302, 0.6699, 0.1475], ["H", "4e", 0.0962, 0.7643, 0.9518], ["H", "4e", 0.229, 0.0944, 0.972], ["H", "4e", 0.2845, 0.0994, 0.7635], ["H", "4e", 0.2987, 0.652, 0.3344], ["H", "4e", 0.3343, 0.2385, 0.1153], ["H", "4e", 0.3245, 0.6578, 0.6652], ["H", "4e", 0.4056, 0.1895, 0.4928], ["H", "4e", 0.4505, 0.6038, 0.1521], ["O", "4e", 0.1151, 0.0511, 0.2616]], "relaxed_in": "r²SCAN+rVV10", "starting_structure": "a measured one from the Crystallography Open Database"}, "ground_state": {"method": "r²SCAN+rVV10", "program": "our DFT code", "energy_above_hull_meV_per_atom": 147, "magnetic_order": "none"}, "notes_on_the_results": {"notes": ["The remaining notes are on the crystal's structure and ground state.", "Its volume ends 6% smaller than in the measured structure from which it began. The calculation leaves out thermal and zero-point expansion."]}, "run_times": {"this_property": ["Our DFT code, r²SCAN+rVV10 single point with Bader charges (60 atoms, 90 k-points): 32 s on 16 vCPUs (Intel Xeon)."]}}